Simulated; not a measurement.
{"material": "amorphous Si₄₁Al₃₀La₂₉ oxynitride with 32% N", "nominal_atomic_percent": {"Al": 12.15, "La": 11.74, "N": 19.04, "O": 40.47, "Si": 16.6}, "how_its_cells_were_made": "The learned potential PET-MAD-S 1.6 cooled 6 melts of about 100 atoms (starting temperature 3700 to 4400 K) at 81 to 96 K/ps, with its pressure corrected to DFT's, to 45% of their starting temperature, and then to 300 K in a few ps. VASP, in r²SCAN+rVV10 without spin, then relaxed each glass's atoms and volume at 0 K. Springs kept the hot anions from pairing. So fast a quench leaves more disorder than a real glass has, and the composition may really crystallise or unmix.", "cell": "Number 1 of 6. One cell's values scatter about the glass's.", "atoms_in_the_cell": {"Al": 12, "La": 11, "N": 19, "O": 40, "Si": 17}, "structure": {"method": "A learned potential's quench, last relaxed in r²SCAN+rVV10 by our DFT code.", "cubic_cell_side_angstrom": 10.895, "positions_angstrom": {"Al": [[5.01, 9.68, 1.94], [6.72, 4.22, 0.41], [2.51, 8.49, 0.66], [3.73, 8.35, 3.78], [9.12, 7.0, 4.73], [0.31, 7.08, 1.94], [10.13, 10.01, 2.91], [3.38, 7.61, 6.85], [4.51, 4.51, 6.84], [7.84, 9.47, 6.19], [10.18, 5.22, 6.36], [10.17, 1.62, 9.29]], "La": [[7.07, 1.22, 3.02], [3.43, 2.21, 1.35], [9.01, 4.52, 2.67], [0.54, 7.13, 8.85], [3.76, 5.36, 10.19], [7.7, 1.91, 7.15], [2.47, 0.02, 8.47], [7.22, 6.54, 7.52], [6.88, 0.0, 10.37], [1.85, 4.78, 3.91], [3.45, 0.75, 4.7]], "N": [[10.23, 3.15, 0.98], [6.06, 7.16, 9.47], [10.85, 0.77, 10.82], [10.87, 6.85, 5.63], [9.57, 7.14, 2.89], [0.14, 9.49, 4.49], [4.92, 9.86, 9.02], [6.38, 4.36, 6.73], [7.55, 7.97, 5.25], [5.39, 9.54, 3.81], [2.19, 3.96, 0.26], [9.52, 5.7, 8.03], [0.26, 1.31, 5.44], [5.82, 8.73, 0.54], [8.66, 5.26, 5.22], [3.27, 9.09, 2.18], [10.19, 0.96, 2.8], [8.88, 0.44, 8.71], [4.94, 2.13, 3.68]], "O": [[1.85, 9.84, 10.58], [10.76, 3.49, 3.88], [6.55, 10.48, 6.82], [3.81, 4.33, 2.67], [7.79, 2.75, 4.93], [2.56, 8.21, 5.26], [2.19, 8.33, 7.92], [0.63, 1.76, 8.16], [3.57, 7.75, 10.33], [8.18, 7.48, 0.6], [1.21, 7.3, 0.42], [3.59, 5.95, 7.35], [7.96, 4.8, 10.19], [4.2, 3.65, 8.37], [3.93, 10.61, 6.7], [5.44, 0.43, 1.37], [0.4, 5.29, 1.88], [3.67, 1.51, 9.87], [6.9, 7.43, 2.79], [5.05, 8.25, 6.86], [4.83, 7.09, 4.35], [5.24, 3.39, 10.69], [6.12, 1.75, 8.83], [8.44, 9.58, 2.51], [8.64, 8.8, 7.68], [10.89, 9.3, 1.46], [10.38, 9.22, 9.65], [8.36, 1.06, 0.89], [0.56, 3.92, 6.45], [1.86, 2.01, 3.3], [1.41, 7.24, 3.35], [6.24, 4.62, 3.99], [10.87, 10.09, 7.22], [9.31, 3.08, 8.83], [8.89, 10.76, 5.6], [5.97, 5.78, 0.8], [3.89, 4.17, 5.2], [2.56, 2.0, 6.53], [10.72, 5.05, 10.18], [7.27, 3.34, 1.78]], "Si": [[6.18, 8.03, 4.16], [5.16, 9.79, 7.36], [7.24, 4.29, 5.26], [8.29, 7.98, 2.18], [4.8, 2.51, 9.34], [0.28, 1.93, 3.8], [9.91, 1.53, 1.16], [6.58, 7.19, 0.22], [5.01, 8.45, 9.91], [4.81, 3.81, 3.86], [0.57, 4.23, 0.58], [0.28, 10.04, 0.03], [0.93, 7.97, 4.78], [10.53, 10.63, 5.68], [9.34, 4.63, 9.33], [9.62, 9.92, 8.33], [1.0, 2.36, 6.68]]}}, "density": {"method": "The volume that VASP's r²SCAN+rVV10 gave after the learned potential's quench.", "known_error": "It was 4% from the measured density (root mean square) in 45 oxide glasses and dense films.", "g_per_cm3": 4.15}, "thermal_conductivity": {"method": "Calculated by the harmonic theory of Allen and Feldman, in r²SCAN+rVV10 without spin, by our plane-wave PAW DFT code. That relaxed the cell's atoms again at its volume, to 0.003 eV/Å, and found its force constants by perturbation theory, at 500 eV and Γ. They were interpolated to 4×4×4 wavevectors, with the long-ranged forces of the Born charges. A mode's diffusivity sums its couplings to the others by the heat flux, and we gave that sum's delta function a Gaussian's standard deviation of 1.4 meV, which is four spacings of the lower half of the modes. The modes have Bose–Einstein statistics, and the structure is frozen at every temperature. Anharmonicity, the long free paths of sound waves, any electrons' heat and a film's interfaces are left out.", "known_error": "It usually reads low, and it failed its check on films. For about 55 bulk oxide glasses at room temperature, it gave a median 0.8 of the measured value, and 0.65 to 1.1 for eight in ten. About a quarter of those were measured as diffusivities, which we multiplied by our own heat capacities. For 19 oxide and nitride films the median was 0.8 too, but that range was 0.5 to 1.6, and it predicted the changes between one laboratory's films no better than assuming none. In–Zn and In–Ga–Zn oxides read 0.45 to 0.75, and no oxide of Hf or Zr could be checked. Other temperatures are nearly unchecked, and the cold values can be much lower still, as Si₃N₄'s was at 100 K.", "at_300_k_w_per_m_k": 0.838, "along_x_y_and_z_at_300_k_w_per_m_k": [0.867, 0.756, 0.891], "by_temperature_w_per_m_k": {"100 K": 0.366, "150 K": 0.541, "200 K": 0.672, "250 K": 0.767, "300 K": 0.838, "400 K": 0.932, "500 K": 0.987, "600 K": 1.02}}, "dielectric_response": {"method": "Perturbation theory in r²SCAN+rVV10 by our DFT code, on a shifted 2×2×2 mesh, with the ions' part from the harmonic modes at Γ. One soft mode can dominate that part in a cell.", "known_error": "These weren't themselves checked against measurements. In 356 oxide cells both constants were a median 2% above those of a method in VASP, whose static constant erred by about 25% against measured oxides. That one was 1.6 to 1.8 times too high for five of nine films with much La or Zr, and only 0.4 to 0.6 of the four highest measured constants, those of Nb₂O₅, SrTa₂O₆, LaLuO₃ and a bismuth borate.", "electronic_dielectric_constant": 3.63, "static_dielectric_constant": 12.9, "mean_born_charges_e": {"Al": 2.69, "La": 4.03, "N": -2.47, "O": -2.08, "Si": 3.14}}, "run_times": ["r²SCAN+rVV10 relaxation, perturbation theory with a field and Allen–Feldman sums in our DFT code (99 atoms): 477 s on 16 vCPUs (AMD EPYC)."]}